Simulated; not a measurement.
{"formula": "Sr2Nb2O7", "space_group": "Cmc2_1", "property": "the electronic and static permittivities, Born charges and optical vibrations at Γ", "method": {"name": "the dielectric response, starting from the crystal as relaxed in HSE06", "program": "our DFT code", "run_in": "HSE06", "by_quantity": ["birefringence: HSE06, of the electrons alone, at long wavelengths; in size", "refractive index: HSE06, of the electrons alone, at long wavelengths"], "in_general": "Perturbation theory gives the electronic permittivity and, except in most magnets, the Born charges. Where it can't take the ground state's functional, another stands in. Harmonic vibrations give the ions' part. Against measurements, r²SCAN's electronic permittivity was typically 5% off (HSE06's 2%), at worst 31% high or 66% low, and the top frequency 3%. Across 120 crystals, r²SCAN's static permittivity was typically 4% off below 20, and 21% above. Our DFT code gives the electrons' response and force constants. A repeat uses VASP. Our own scripts take slopes where runs give only forces or Berry phases, impose symmetry and sum rules, find the modes, and apply Gonze and Lee's formulas.", "caveats": ["Our DFT code calculated the response to a field and the vibrations at Γ by perturbation theory in HSE06, for the relaxed crystal. The force constants come from a coarser k-mesh than usual, and are corrected by the change that r²SCAN shows between the two. The field's k-mesh was a little too coarse. So the response is corrected by two thirds of the change that r²SCAN shows from that mesh to a converged one, since HSE06's electronic permittivity changed by about that share in our tests.", "Those differ slightly, which adds to the error of any difference between the runs, and can by itself fail a check."]}, "structure": {"cell": {"a": 3.941, "b": 27.03, "c": 5.727}, "sites": [["Sr", "4a", 0, 0.0514, 0], ["Sr", "4a", 0, 0.2099, 0.4422], ["Nb", "4a", 0, 0.3393, 0.4724], ["Nb", "4a", 0, 0.4424, 1.0003], ["O", "4a", 0, 0.0483, 0.5291], ["O", "4a", 0, 0.1502, 0.005], ["O", "4a", 0, 0.2875, 0.6867], ["O", "4a", 0, 0.3003, 0.2151], ["O", "4a", 0, 0.392, 0.7913], ["O", "4a", 0, 0.4068, 0.3002], ["O", "4a", 0, 0.4934, 0.7596]], "relaxed_in": "HSE06", "starting_structure": "a measured one from the Crystallography Open Database"}, "values": {"electronic_permittivity": 4.07, "static_permittivity": 55.3, "refractive_index": 2.018, "birefringence": 0.103, "lowest_optical_vibration_at_Γ_in_cm⁻¹": 49, "highest_vibration_at_Γ_without_the_longitudinal_shift_in_cm⁻¹": 882, "highest_vibration_at_Γ_with_the_longitudinal_shift_in_cm⁻¹": 889}, "notes_on_the_results": {"notes": ["Our DFT code calculated the response to a field and the vibrations at Γ by perturbation theory in HSE06, for the relaxed crystal. The force constants come from a coarser k-mesh than usual, and are corrected by the change that r²SCAN shows between the two. The field's k-mesh was a little too coarse. So the response is corrected by two thirds of the change that r²SCAN shows from that mesh to a converged one, since HSE06's electronic permittivity changed by about that share in our tests. Uncorrected, its mean is 4.05.", "Electronic permittivity ε∞, with the ions held: 4.27 along a, 3.85 along b and 4.09 along c, with a mean of 4.07. Well below the gap and above the vibrations, the mean gives a refractive index of 2.018, and the birefringence is 0.103.", "Born charges in e, as means over directions, with their range over an element's sites: Sr +2.45 to +2.74, Nb +6.62 to +6.73, O −2.92 to −2.24.", "Static permittivity, with the ions free and the cell held: 96.4 along a, 30.3 along b and 39.4 along c, with a mean of 55.3. Of the 51.3 that the ions add to the mean, 12.3 comes from the vibration at 166 cm⁻¹ (kinetic energy 67% O and 25% Nb), 8.65 from that at 94 cm⁻¹ (62% Sr, 28% Nb and 10% O) and 8.09 from that at 62 cm⁻¹ (79% Nb and 13% Sr). The lowest vibration that adds 0.1 or more is at 49 cm⁻¹ (57% Sr, 30% O and 13% Nb), and adds 4.04. The polar vibrations' mean frequency, weighted by what each adds and taken over inverse squares, is 85 cm⁻¹.", "Optical vibrations at Γ, without the longitudinal shift, run from 49 to 882 cm⁻¹, and number 63. The lowest one's kinetic energy is 57% Sr, 30% O and 13% Nb, and the highest one's 93% O. With the field that a long polar wave brings, the highest frequency in any direction is 889 cm⁻¹, and that vibration's kinetic energy is 87% O and 13% Nb."]}, "run_times": {"this_calculation": ["Our DFT code, HSE06 DFPT Γ-point phonons with their ground state (22 atoms, 15 k-points): 6.9 min on 16 vCPUs (AMD EPYC).", "Our DFT code, r²SCAN DFPT Γ-point phonons with their ground state, 2 runs (22 atoms): 35 s (15 k-points) and 44 s (40 k-points) on 16 vCPUs (AMD EPYC).", "Our DFT code, HSE06 single point (22 atoms, 15 k-points): 21 s on 16 vCPUs (AMD EPYC).", "Our DFT code, HSE06 DFPT permittivity and Born charges with their ground state (22 atoms, 15 k-points): 6.7 min on 16 vCPUs (AMD EPYC).", "Our DFT code, r²SCAN DFPT permittivity and Born charges with their ground state (22 atoms, 15 k-points): 31 s on 16 vCPUs (AMD EPYC).", "Our DFT code, r²SCAN DFPT permittivity and Born charges with their ground state (22 atoms, 40 k-points, further k-points of its own for the field's response): 22 s on 16 vCPUs (AMD EPYC).", "Together these used 4.3 vCPU-hours."]}}